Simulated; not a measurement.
{"formula": "LiCr3Cl8", "space_group": "R-3m", "property": "magnetocrystalline anisotropy and orbital moments", "method": {"name": "r²SCAN with spin–orbit coupling, by second variation with a local stand-in for r²SCAN's exchange–correlation kernel in the spins' response", "program": "dft", "known_error": "On 20 ferromagnetic metals in our tests, given their measured structures and orders, it had the measured easy direction for 15 and the anisotropy constant within a factor of two for 10, but another order can reverse its sign."}, "notes": ["These values belong to the calculated collinear order, which may well not be the real one, and another order would have others.", "The finest k-mesh has 1,944 points, with 143 empty bands and a smearing of 0.1 eV.", "An element's sites are numbered as they come in the structure.", "The remaining notes are on the crystal's structure and ground state.", "r²SCAN+U+rVV10 can choose the wrong magnetic order, or give one to a crystal that really has none."], "caution": "The crystal's structure or ground state is in some doubt; see the notes after the results.", "values": {"anisotropy_constant_MJ_per_m3": null}, "structure": {"cell": {"a": 7.146, "c": 17.271}, "sites": [["Li", "3a", 0, 0, 0], ["Cr", "9e", 0.5, 0, 0], ["Cl", "6c", 0, 0, 0.2462], ["Cl", "18h", 0.1596, 0.8404, 0.591]], "relaxed_in": "r²SCAN+U+rVV10 (U = 1 eV on Cr)", "starting_structure": "a calculated one from the Alexandria database"}, "ground_state": {"method": "r²SCAN+U+rVV10", "program": "dft", "energy_above_hull_meV_per_atom": 25, "magnetic_order": "ferromagnetic", "kind_of_order_is_decided_in_this_method": false}, "notes_on_the_results": {"notes": ["None of the figures below is given as a value, since it is an oxide or a halide that comes out as a metal, which is often false and then spoils the anisotropy.", "Spin–orbit coupling is added to the collinear state by second variation. In r²SCAN the spin moments within atomic spheres are Cr 3.24, Cl1 0.04 μB. This calculation leaves out the U, so its moments and gap differ from the ground state's. The net spin moment gives μ₀M = 0.50 T.", "The easy axis comes out as c. Spins at right angles to it, along a, cost 0.0017 meV per magnetic atom more, so K = 0.0033 MJ/m³, to within about 0.0187 from the k-points and their smearing.", "Orbital moments within atomic spheres, in second variation, with the spins along c and then along a, and positive where parallel to the atom's spin: Cr −0.020 and −0.020 μB.", "The remaining notes are on the crystal's structure and ground state.", "The magnetic order is undecided, since the lowest states are too close to rank with confidence.", "The ground state's Fermi level lies about 0.3 eV below a gap of about 0.5 eV, with 1 hole between them for every 12 atoms.", "The crystal comes out as a metal with its U, which suits insulators: a U favours moments, and an order of charges or orbitals that would open a gap can be missed."]}, "run_times": {"this_property": ["r²SCAN single point with force-theorem magnetic anisotropy, 2 runs (12 atoms, 243 k-points, spin-polarised): 48 s and 69 s (1,944-point k-mesh for the non-self-consistent bands) on 16 vCPUs.", "pymatgen, Ewald sums of magnetic dipoles: 1 s on 4 vCPUs (AMD EPYC).", "Together these used 31 vCPU-minutes."]}}